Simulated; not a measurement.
{"formula": "Sc5Ni4Pt", "space_group": "P4/mmm", "property": "plasma frequency and Fermi velocity", "method": {"name": "r²SCAN", "program": "The DFT code and BoltzTraP2 26.3.1", "known_error": "In our tests on 28 metals, its plasma frequencies missed the measured ones by 13% in the median and were mostly too high, most of all in the magnets Fe and FeSn, at 1.7 and 2.6 times the measured."}, "notes": ["BoltzTraP2 interpolated the bands from 5676 irreducible k-points. The sums over the Fermi surface are at 300 K, without spin–orbit coupling. The plasma frequency is Drude's, unscreened. All electrons are taken to have one mean free path λ, which isn't calculated. Correlations that make electrons heavier are left out."], "values": {"plasma_frequency_eV": 6.16, "rms_fermi_velocity_1e5_m_per_s": 6.05, "resistivity_times_mean_free_path_1e-16_ohm_m2": 8.11, "lowest_plasma_frequency_eV": 5.82, "highest_plasma_frequency_eV": 6.32, "resistivity_times_mean_free_path_along_best_axis_1e-16_ohm_m2": 7.67, "resistivity_times_mean_free_path_along_worst_axis_1e-16_ohm_m2": 9.17}, "structure": {"cell": {"a": 3.175, "c": 15.905}, "sites": [["Sc", "1a", 0, 0, 0], ["Sc", "2g", 0, 0, 0.1965], ["Sc", "2g", 0, 0, 0.3932], ["Ni", "2h", 0.5, 0.5, 0.0978], ["Ni", "2h", 0.5, 0.5, 0.2952], ["Pt", "1d", 0.5, 0.5, 0.5]], "relaxed_in": "r²SCAN", "starting_structure": "a calculated one from the Alexandria database"}, "ground_state": {"method": "r²SCAN", "program": "dft", "energy_above_hull_meV_per_atom": 15, "magnetic_order": "none"}, "notes_on_the_results": {"notes": ["The plasma frequency is 6.32 eV in the ab plane and 5.82 along c, with a root mean square of 6.16. On their own k-mesh, these sums have 0.64 states per eV and atom at the Fermi level.", "The resistivity times λ is 7.67 × 10⁻¹⁶ Ω m² in the ab plane and 9.17 along c, with a harmonic mean of 8.11."]}, "run_times": {"this_property": ["r²SCAN single point with band energies (10 atoms, 288 k-points, bands at 63 k-points): 26 s on 4 vCPUs (AMD EPYC).", "r²SCAN single point with band energies, 16 runs (10 atoms, 288 k-points): from 11 s (bands at 144 k-points) to 31 s (bands at 1,039 k-points) on 16 vCPUs (AMD EPYC), summing to 5.8 min.", "BoltzTraP2, band interpolation and Boltzmann transport, 5 runs (10 atoms, 10 bands): from 9 s (144 irreducible k-points) to 35 s (2,079 irreducible k-points) on 4 vCPUs (Intel Xeon), summing to 77 s.", "BoltzTraP2, band interpolation and Boltzmann transport (10 atoms, 10 bands, 5,676 irreducible k-points): 2.5 min on 32 vCPUs (Intel Xeon).", "Together these used 3.0 vCPU-hours."]}}